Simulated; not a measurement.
{"formula": "Rb2SeOF4", "space_group": "Cmcm", "property": "relaxed structure and formation energy", "method": {"name": "r²SCAN", "program": "dft", "known_error": "On oxides and halides in our tests, it missed measured formation enthalpies by 0.07 eV per atom and volumes by 1% on average. Its competing phases and elements may have used any of our builds. Put on one zero, their energies agreed within 0.13 meV per atom in nine of ten, but about one magnetic run in fifty ended in another state."}, "notes": ["A learned potential took the relaxation's first steps, and DFT finished it. No distortion of lower symmetry was looked for, except any that an order of spins or orbitals brings, so the crystal may be unstable against one.", "The hull is built from a list of measured and predicted phases of these elements, in the same method. Most of those were relaxed by a learned potential and then loosely by DFT, which in a few left the potential's cell as it was.", "A label such as Rb1 counts that element's sites, in the structure's order.", "The formation energy is relative to bcc Rb, trigonal Se, O₂ molecules and F₂ molecules.", "Our list of phases has no other structure of this formula, so none was compared.", "The gap of a halide in r²SCAN is typically 25 to 35% too narrow, by our tests."], "values": {"formation_energy_eV_per_atom": -2.278, "energy_above_hull_meV_per_atom": 0, "cohesive_energy_eV_per_atom": 3.58, "band_gap_eV": 5.72, "gap_is_direct": false, "least_direct_gap_eV": 5.77, "density_g_per_cm3": 3.92, "volume_Å3_per_atom": 18.12, "magnetic_order": "none", "dimensions_of_bonding": 3, "is_polar": false, "nearest_neighbours_Å": {"Se–O": 1.61, "Se–F": 1.99, "Rb–F": 2.77}, "neighbours": {"Rb1": "8 F (4 at 2.77 and 4 at 3.08 Å) and 1 O at 3.00 Å", "Rb2": "8 F (4 at 2.98 and 4 at 3.02 Å) and 4 O (2 at 3.13 and 2 at 3.39 Å) [distorted RbF₈O₄ cuboctahedron]", "Se": "1 O at 1.61 Å and 4 F at 1.99 Å [SeOF₄ square pyramid]", "O": "1 Se at 1.61 Å and 5 Rb (1 at 3.00, 2 at 3.13 and 2 at 3.39 Å)", "F": "1 Se at 1.99 Å and 4 Rb at 2.77 to 3.08 Å"}, "shortest_distances_of_other_pairs_Å": {"Rb–Rb": 3.63, "Rb–Se": 3.68}, "lowest_mixture_of_other_formulas": [{"formula": "Rb2SeF6", "space_group": "P6_3mc", "share_of_atoms": 0.562, "formation_energy_eV_per_atom": -2.395, "structure_is_by_analogy": true}, {"formula": "RbSeO2F", "space_group": "P2_1/m", "share_of_atoms": 0.312, "formation_energy_eV_per_atom": -1.654, "structure_is_from": "Alexandria"}, {"formula": "RbF", "space_group": "Fm-3m", "share_of_atoms": 0.125, "formation_energy_eV_per_atom": -2.87, "structure_is_from": "the Materials Project"}], "energy_above_that_mixture_meV_per_atom": -56}, "structure": {"cell": {"a": 6.222, "b": 13.742, "c": 6.782}, "sites": [["Rb", "4c", 0, 0.0468, 0.25], ["Rb", "4c", 0, 0.7393, 0.25], ["Se", "4c", 0, 0.3823, 0.25], ["O", "4c", 0, 0.2651, 0.25], ["F", "16h", 0.23, 0.388, 0.0462]], "relaxed_in": "r²SCAN", "before_relaxation": {"source": "a guess, made by putting other elements into another crystal's structure, and relaxing or resizing it with learned potentials", "space_group": "Cmcm", "cell": {"a": 6.214, "b": 13.748, "c": 6.751}, "sites": [["Rb", "4c", 0, 0.0452, 0.25], ["Rb", "4c", 0, 0.7394, 0.25], ["Se", "4c", 0, 0.3809, 0.25], ["O", "4c", 0, 0.2636, 0.25], ["F", "16h", 0.2313, 0.3867, 0.0455]]}}, "notes_on_the_results": {"notes": ["The relaxed crystal is itself among the listed phases, one built by analogy with a form of K₂SeOF₄.", "No moments survive from a start with parallel spins.", "The band gap is indirect, from a point near k = (0.41, 0.11, 0) to a point near k = (0, 0.93, 0.28). The least direct gap lies at a point near k = (0, 1, 0.33). Here k is in the reciprocal axes of the conventional cell."]}, "run_times": {"relaxation_and_ground_state": ["The learned potential PET-MAD, first guess at the structure, which DFT may not use (16 atoms): 14 s on 4 vCPUs (AMD EPYC).", "r²SCAN single point, 2 runs (16 atoms): 14 s (36 k-points, spin-polarised) and 30 s (144 k-points) on 4 vCPUs (Intel Xeon).", "r²SCAN relaxation (16 atoms, 36 k-points, 5 steps): 15 s on 4 vCPUs (Intel Xeon).", "r²SCAN single point with band energies (16 atoms, 36 k-points, bands at 64 k-points): 16 s on 16 vCPUs (Intel Xeon).", "r²SCAN single point with band energies, 2 runs (16 atoms, 36 k-points): 17 s (bands at 10 k-points) and 27 s (bands at 27 k-points) on 4 vCPUs (Intel Xeon).", "Together these used 12 vCPU-minutes."]}}